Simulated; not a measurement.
{"formula": "LaPtSi", "space_group": "I4_1md", "property": "Bader charges", "method": {"name": "r²SCAN, with Bader's analysis of the density", "program": "our DFT code", "known_error": "In our tests on over 100 crystals, our DFT code's and VASP's mean charges of an element differed by 0.01 e in the median, and by about 0.3 e at most, in perchlorates, where our DFT code's match a calculation with all the electrons."}, "notes": ["A Bader charge is not an oxidation state: in a salt it's usually smaller, and in an alloy it also counts how the atoms share the space.", "Our own script averages the atoms' charges, and gives any maximum of the density on a bond between two like atoms of a non-metal or metalloid to those atoms.", "Electrons between the atoms, as in an electride, count as an atom's unless the density has a maximum there.", "The values leave out spin–orbit coupling."], "values": {"mean_charges_e": {"La": 1.64, "Pt": -1.66, "Si": 0.02}, "mean_basin_volumes_Å3": {"La": 21.3, "Pt": 27.1, "Si": 18.4}}, "structure": {"cell": {"a": 4.274, "c": 14.598}, "sites": [["La", "4a", 0, 0, 0], ["Pt", "4a", 0, 0, 0.4124], ["Si", "4a", 0, 0, 0.5804]], "relaxed_in": "r²SCAN", "starting_structure": "a calculated one from the Materials Project"}, "ground_state": {"method": "r²SCAN", "program": "our DFT code", "energy_above_hull_meV_per_atom": 0, "magnetic_order": "none"}, "run_times": {"this_property": ["Our DFT code, r²SCAN single point with Bader charges (6 atoms, 800 k-points): 27 s on 4 vCPUs (AMD EPYC)."]}}